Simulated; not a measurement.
{"formula": "C12H32Br2CoO10", "space_group": "P-1", "property": "relaxed structure and formation energy", "method": {"name": "r²SCAN+rVV10", "program": "dft", "known_error": "On molecular and organic crystals with hydrogen in our tests, none with a Hubbard U, it put 14 formation energies 0.1 eV per atom below their measured enthalpies, and made volumes 5% too small, on average. Its competing phases and elements may have used any of our builds. Put on one zero, their energies agreed within 0.13 meV per atom in nine of ten, but about one magnetic run in fifty ended in another state."}, "notes": ["The hull is built from a list of measured and predicted phases of these elements, in the same method. Most of those were relaxed by a learned potential and then loosely by DFT, which in a few left the potential's cell as it was.", "In our tests the cohesive energies of 22 transition metals missed by 0.4 eV per atom on average, and a compound carries its elements' errors in proportion.", "The formation energy leaves out zero-point energy, which matters with so much hydrogen.", "The cohesive energy is relative to free atoms, and not to free molecules.", "An organic compound can lie far above the hull and still keep, since its bonds change only over high barriers.", "The groups are judged by their atoms' distances, and leave out bonds to metals.", "A label such as H1 counts that element's sites, in the structure's order.", "Our list of phases has no other structure of this formula, so none was compared.", "Its gap is called direct or indirect in the zone of the magnetic cell, which is twice as large as the crystal's primitive cell and folds its bands.", "Without a U, the gap in r²SCAN+rVV10 of a compound with moments on an open d shell can be several times too narrow.", "r²SCAN+rVV10 can choose the wrong magnetic order, or give one to a crystal that really has none."], "structure": {"cell": {"a": 6.369, "b": 8.738, "c": 9.543, "alpha": 103.33, "beta": 100.04, "gamma": 91.41}, "sites": [["Co", "1a", 0, 0, 0], ["H", "2i", 0.0085, 0.8408, 0.198], ["H", "2i", 0.0849, 0.583, 0.3444], ["H", "2i", 0.1543, 0.2566, 0.9329], ["H", "2i", 0.1192, 0.7877, 0.7781], ["H", "2i", 0.1799, 0.1702, 0.4716], ["H", "2i", 0.1454, 0.5648, 0.9138], ["H", "2i", 0.2077, 0.8697, 0.5836], ["H", "2i", 0.2431, 0.4145, 0.3366], ["H", "2i", 0.2673, 0.4443, 0.6039], ["H", "2i", 0.3101, 0.153, 0.6494], ["H", "2i", 0.326, 0.8978, 0.8606], ["H", "2i", 0.3359, 0.914, 0.4436], ["H", "2i", 0.3525, 0.629, 0.5748], ["H", "2i", 0.3542, 0.5879, 0.1627], ["H", "2i", 0.3839, 0.6074, 0.8512], ["H", "2i", 0.4082, 0.7619, 0.1029], ["C", "2i", 0.1288, 0.4834, 0.3932], ["C", "2i", 0.1791, 0.1062, 0.5577], ["C", "2i", 0.1966, 0.9327, 0.4962], ["C", "2i", 0.2169, 0.5427, 0.555], ["C", "2i", 0.3176, 0.5539, 0.9286], ["C", "2i", 0.4247, 0.635, 0.0827], ["O", "2i", 0.0143, 0.8684, 0.3855], ["O", "2i", 0.0185, 0.1933, 0.9094], ["O", "2i", 0.0567, 0.6211, 0.6273], ["O", "2i", 0.1718, 0.8816, 0.8558], ["O", "2i", 0.3515, 0.3889, 0.897], ["Br", "2i", 0.3454, 0.1129, 0.1934]], "relaxed_in": "r²SCAN+rVV10", "before_relaxation": {"source": "a measured one from the Crystallography Open Database", "space_group": "P-1", "cell": {"a": 6.46, "b": 9.033, "c": 9.738, "alpha": 105.54, "beta": 98.34, "gamma": 92.69}, "sites": [["Co", "1a", 0, 0, 0], ["H", "2i", 0.003, 0.842, 0.173], ["H", "2i", 0.0786, 0.5731, 0.3513], ["H", "2i", 0.132, 0.242, 0.928], ["H", "2i", 0.135, 0.806, 0.787], ["H", "2i", 0.1652, 0.1629, 0.4747], ["H", "2i", 0.1719, 0.5627, 0.9205], ["H", "2i", 0.2117, 0.8921, 0.5702], ["H", "2i", 0.2243, 0.4325, 0.334], ["H", "2i", 0.2617, 0.4581, 0.5834], ["H", "2i", 0.2932, 0.159, 0.6273], ["H", "2i", 0.3, 0.892, 0.858], ["H", "2i", 0.3244, 0.9317, 0.4465], ["H", "2i", 0.3373, 0.619, 0.5582], ["H", "2i", 0.3635, 0.5997, 0.1517], ["H", "2i", 0.3832, 0.5895, 0.8588], ["H", "2i", 0.4117, 0.7469, 0.0952], ["C", "2i", 0.1192, 0.4856, 0.3894], ["C", "2i", 0.1706, 0.1107, 0.5523], ["C", "2i", 0.1958, 0.9428, 0.4913], ["C", "2i", 0.2138, 0.545, 0.5467], ["C", "2i", 0.3238, 0.5483, 0.9307], ["C", "2i", 0.4294, 0.6356, 0.0793], ["O", "2i", 0.0179, 0.8695, 0.3857], ["O", "2i", 0.0203, 0.1846, 0.9102], ["O", "2i", 0.0619, 0.6195, 0.6282], ["O", "2i", 0.1757, 0.8803, 0.8572], ["O", "2i", 0.3517, 0.387, 0.9028], ["Br", "2i", 0.3389, 0.1192, 0.1893]]}}, "values": {"formation_energy_eV_per_atom": -0.511, "energy_above_hull_meV_per_atom": 158, "cohesive_energy_eV_per_atom": 4.09, "band_gap_eV": 1.94, "gap_is_direct": true, "least_direct_gap_eV": 1.94, "density_g_per_cm3": 1.82, "volume_Å3_per_atom": 8.91, "magnetic_order": "antiferromagnetic", "kind_of_order_is_decided_in_this_method": true, "net_moment_μB_per_formula_unit": 0.0, "covalent_groups_of_non_metals_per_formula_unit": {"H2O": 4, "C4H8O2": 3}, "dimensions_of_bonding": 0, "is_polar": false, "nearest_neighbours_Å": {"H–O": 0.98, "H–C": 1.09, "C–O": 1.43, "Co–O": 2.02, "H–Br": 2.24}, "neighbours": {"Co": "4 O (2 at 2.02 and 2 at 2.08 Å) and 2 Br at 2.62 Å [CoO₄Br₂ octahedron]", "H1": "1 O at 0.98 Å, facing 1 O at 1.74 Å (O–H···O 167°)", "H2, H5, H6, H7, H8, H9, H10, H12, H13, H14, H15 and H16": "1 C at 1.09 to 1.10 Å", "H3 and H4": "1 O at 0.98 Å, facing 1 O at 1.78 to 1.81 Å (O–H···O 154 to 172°)", "H11": "1 O at 0.98 Å, facing 1 Br at 2.24 Å (O–H···Br 163°)", "C1, C2, C3, C4, C5 and C6": "2 H at 1.09 to 1.10 Å (109 to 110° apart), 1 O at 1.43 Å and 1 C at 1.51 Å (O–C–C 110 to 111°)", "O1, O3 and O5": "2 C at 1.43 Å (111° apart)", "O2 and O4": "2 H at 0.98 Å (104 to 108° apart) and 1 Co at 2.02 to 2.08 Å", "Br": "1 H at 2.24 Å (bonded to another atom) and 1 Co at 2.62 Å"}, "lowest_mixture_of_other_formulas": [{"formula": "CoBr2·6H2O", "space_group": "C2/m", "share_of_atoms": 0.368, "formation_energy_eV_per_atom": -1.022, "structure_is_from": "the Materials Project"}, {"formula": "CH4", "space_group": "I-43m", "share_of_atoms": 0.263, "formation_energy_eV_per_atom": -0.258, "structure_is_from": "the Materials Project"}, {"formula": "H2O", "space_group": "R-3", "share_of_atoms": 0.21, "formation_energy_eV_per_atom": -1.067, "structure_is_from": "the Materials Project"}, {"formula": "C", "share_of_atoms": 0.158}], "energy_above_that_mixture_meV_per_atom": 158}, "measured": ["Measured at 173 K: a = 6.460 Å, b = 9.033 Å, c = 9.738 Å, α = 105.54°, β = 98.34° and γ = 92.69° (Duan et al., CrystEngComm, 2011; COD 7206699). The relaxed volume is 5.9% smaller. In the measured cell, the relaxed fractional coordinates put every atom but H within 0.12 Å of its measured place, and every H within 0.28 Å. A measured place of H is often rough, above all where it was found with X-rays, which hardly see H and put it too near the atom that it is bonded to."], "notes_on_the_results": {"notes": ["DFT reaches this structure both by itself and after a learned potential has taken the relaxation's first steps. No distortion of lower symmetry was looked for, except any that an order of spins or orbitals brings, so the crystal may be unstable against one.", "Its volume ends 6% smaller than in the measured structure from which it began. The calculation leaves out thermal and zero-point expansion.", "The strongest bonds, judged by their lengths, form separate CoO₄H₈Br₂ and C₄H₈O₂ groups, and the shortest contact between those is H–O at 1.74 Å. Between atoms other than H it is O–O at 2.71 Å.", "The formation energy is relative to ferromagnetic fcc Co (lower in r²SCAN+rVV10 than its usual form), H₂ molecules, graphite, O₂ molecules and solid Br₂."]}, "run_times": {"relaxation_and_ground_state": ["The learned potential PET-OMat, first guess at the structure, which DFT may not use (57 atoms): 18 s on 4 vCPUs (Intel Xeon).", "r²SCAN+rVV10 single point, 18 runs: from 6 s (57 atoms, 24 k-points, light settings) to 85 s (57 atoms, 96 k-points, spin-polarised) on 16 vCPUs, summing to 7.3 min.", "r²SCAN+rVV10 relaxation, 8 runs (spin-polarised): from 30 s (57 atoms, 24 k-points, 2 steps) to 2.0 min (114 atoms, 48 k-points, 2 steps) on 16 vCPUs, summing to 9.1 min.", "r²SCAN+rVV10 single point with band energies, 2 runs (114 atoms, 48 k-points, spin-polarised): 60 s (bands at 36 k-points) and 2.6 min (bands at 14 k-points) on 16 vCPUs.", "Together these used 5.3 vCPU-hours."]}}